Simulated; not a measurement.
{"series": "The resistance of the Σ9 (110)/(-7-78)[1-10] asymmetric tilt boundary in cubic conductors", "what_changes": "the conductor, and with it any crystal structure and the boundary's lowest form, such as which element lies on its plane", "about": "These values are gathered from the members' own records, and the series may have further members that aren't given here. A pair of members is compared in the methods that have both. The methods disagree on it if two put it in opposite orders, each by more than any stated margin, and it's otherwise too close to tell if one is within that margin. Signs are counted likewise. A percentage is null where the mean size is within the margin. Agreement between methods doesn't show that they're right.", "quantities": [{"quantity": "the specific resistance at 300 K, in fΩ m²", "methods_and_checks": [{"for": ["Mo (bcc)"], "about": "Landauer transmission from plane-wave DFT, in r²SCAN, PBEsol and LAK (the meta-GGA of Lebeda, Aschebrock and Kümmel), across one flat, ordered boundary that r²SCAN relaxed from potentials' proposals. The resistance leaves out the perfect crystals' ballistic one. This method missed its lab check. As a share of what measured polycrystals show for each boundary crossed, which is itself uncertain by up to twofold, the median resistance of clean coincidence boundaries was about 90% in Al, 20% in Cu and 20% in Ni. Against less certain measurements it was about 50% in Au and 80% in Mo. Aluminium's coherent twin resisted 9 times as much as in its one measurement, in each of two programs. Earlier studies by this method missed too, as real boundaries in bulk metals resisted more than the calculated ones."}, {"for": ["Ta (bcc)", "W (bcc)"], "about": "Landauer transmission from plane-wave DFT, in r²SCAN, PBEsol, LAK (the meta-GGA of Lebeda, Aschebrock and Kümmel) and PBEsol+SOC (with spin–orbit coupling), across one flat, ordered boundary that r²SCAN relaxed from potentials' proposals. The resistance leaves out the perfect crystals' ballistic one. This method missed its lab check. As a share of what measured polycrystals show for each boundary crossed, which is itself uncertain by up to twofold, the median resistance of clean coincidence boundaries was about 90% in Al, 20% in Cu and 20% in Ni. Against less certain measurements it was about 50% in Au and 80% in Mo. Aluminium's coherent twin resisted 9 times as much as in its one measurement, in each of two programs. Earlier studies by this method missed too, as real boundaries in bulk metals resisted more than the calculated ones."}], "members": [{"member": "Mo (bcc)", "note": "In the transmission's longer slab r²SCAN leaves a force of 0.14 eV/Å on a relaxed atom.", "r²SCAN": 1.02, "PBEsol": 0.958, "LAK": 1.1}, {"member": "Ta (bcc)", "note": "The bicrystal in which it was searched was distorted even in its grains' middles, so thicker grains may have another form. In the transmission's longer slab r²SCAN leaves a force of 0.17 eV/Å on a relaxed atom.", "r²SCAN": 1.15, "PBEsol": 1.07, "LAK": 1.29, "PBEsol+SOC": 1.08}, {"member": "W (bcc)", "note": "In the transmission's longer slab r²SCAN leaves a force of 0.17 eV/Å on a relaxed atom.", "r²SCAN": 1.74, "PBEsol": 1.58, "LAK": 2.09, "PBEsol+SOC": 1.81}], "agreement": {"margin": 0.02, "all methods": {"on_each_member's_sign": {"agree": 3, "disagree": 0}, "on_each_pair's_order": {"agree": 3, "disagree": 0}}, "PBEsol against r²SCAN": {"on_each_member's_sign": {"agree": 3, "disagree": 0}, "on_each_pair's_order": {"agree": 3, "disagree": 0}, "mean_difference": -0.101, "mean_absolute_difference_as_percent_of_the_mean_size": 7.7, "mean_absolute_difference_in_changes_between_members_as_percent_of_their_mean_size": 13.6}, "LAK against r²SCAN": {"on_each_member's_sign": {"agree": 3, "disagree": 0}, "on_each_pair's_order": {"agree": 3, "disagree": 0}, "mean_difference": 0.19, "mean_absolute_difference_as_percent_of_the_mean_size": 14.6, "mean_absolute_difference_in_changes_between_members_as_percent_of_their_mean_size": 37.5}, "PBEsol+SOC against r²SCAN": {"on_each_member's_sign": {"agree": 2, "disagree": 0}, "on_each_pair's_order": {"agree": 1, "disagree": 0}, "mean_difference": 0.0, "mean_absolute_difference_as_percent_of_the_mean_size": 4.8, "mean_absolute_difference_in_changes_between_members_as_percent_of_their_mean_size": 23.7}}}]}